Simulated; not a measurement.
{"formula": "CaZn2Al6", "space_group": "P4/mmm", "property": "orbital make-up of the electronic states", "method": {"name": "r²SCAN, with Löwdin's projections of the states", "program": "our DFT code", "known_error": "In our tests on 61 crystals, our DFT code and VASP agreed within 0.05 eV on a centre and 1 point on a share nine times in ten, but another choice of orbitals often changes a share by 10 to 60% of itself, and typically moves a centre by 0.1 eV, or by 0.3 for an early metal's d and 0.7 for a metal's p."}, "notes": ["Our DFT code projects the states on free atoms' orbitals, made orthogonal by Löwdin's method, and our own script averages over energy, so counts and shares are approximate.", "A shell's centre is the mean energy of the middle 80% of its filled states, over all its element's atoms, and its marks are the means around their 10% and 90% points. Its count includes its share of the bonds, so a formally empty shell has one too.", "In our tests against measurement (in arXiv:1505.05245 and arXiv:2007.11150), r²SCAN put the d states of Zn and Cd 1.6 to 3.2 eV too high.", "Energies are from the Fermi level, and states are counted down to −17 eV. A shell may have gaps between its marks, so its centre is a mean and needn't be a level. Weight in a distant band can pull a mark far out, and the centre too.", "Densities of states are of both spins, and are converged to about 5%, except beside narrow peaks and in dips. Those at the Fermi level are averaged over about 0.1 eV, so beside a steep edge they take in its tail.", "The rest of the states lies in shells that aren't named, such as most elements' outer s, or in no orbital, as between the atoms. Most metals' empty p shells aren't projected on, so their neighbours' counts and shares take in part of that weight.", "The empty d shell of Ca is projected on for the shares, and not for the counts.", "The d shell of Ca is wide enough to take in part of the neighbours' states, so its weight at the Fermi level can be too high."], "values": {"filled_shells": {"Zn 3d": {"electrons_per_atom": 9.9, "centre_eV": -7.74, "lower_mark_eV": -8.1, "upper_mark_eV": -7.4}, "Al 3p": {"electrons_per_atom": 2.3, "centre_eV": -3.96, "lower_mark_eV": -8.5, "upper_mark_eV": -0.7}}, "states_at_the_fermi_level_per_eV_per_atom": 0.4, "mean_states_per_eV_per_atom_in_ranges_from_the_fermi_level": {"−1.5 to 0 eV": 0.36, "−0.3 to 0 eV": 0.44, "0 to 0.3 eV": 0.35, "0 to 1.5 eV": 0.36}, "shares_at_the_fermi_level_percent": {"Al 3p": 50, "Ca 3d": 11, "Zn 3d": 1, "the rest": 38}, "states_at_the_fermi_level_per_eV_per_atom_of_its_element": {"Ca 3d": 0.42, "Zn 3d": 0.01, "Al 3p": 0.3}}, "structure": {"cell": {"a": 4.02, "c": 9.847}, "sites": [["Ca", "1a", 0, 0, 0], ["Zn", "2h", 0.5, 0.5, 0.1256], ["Al", "1b", 0, 0, 0.5], ["Al", "1d", 0.5, 0.5, 0.5], ["Al", "4i", 0, 0.5, 0.2936]], "relaxed_in": "r²SCAN", "starting_structure": "a calculated one from the Alexandria database"}, "ground_state": {"method": "r²SCAN", "program": "our DFT code", "energy_above_hull_meV_per_atom": 44, "magnetic_order": "none"}, "notes_on_the_results": {"notes": ["Within 1.5 eV of the Fermi level the density of states, per eV and atom and averaged over about 0.1 eV, is highest (0.44) at −0.15 eV. Within 1.5 eV of the Fermi level it is lowest (0.27) at −1.10 eV."]}, "run_times": {"this_property": ["Our DFT code, r²SCAN single point with density of states, 2 runs (9 atoms, 324 k-points, 1,792-point k-mesh for the density of states): 9 s each on 16 vCPUs (AMD EPYC).", "Of these, the runs added for the analysis of the shells (methods run: r²SCAN) used 2.4 vCPU-minutes.", "Of these, the runs added for the analysis of the Fermi level (methods run: r²SCAN) used 2.4 vCPU-minutes.", "A calculation may also rest on runs that weren't added for it."]}}